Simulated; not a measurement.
{"formula": "InS", "space_group": "R3m", "property": "point defect", "of": {"defect": "Cl on S's site", "site": ["S", "3a", 0, 0, 0.2853]}, "method": {"name": "HSE06 supercell at one k-point, with the atoms held where r²SCAN+rVV10 left them after a search in PBEsol, and corrected for its size", "program": "VASP 6.6.1, with our DFT code for the band gap and the permittivities, and pydefect 0.10.1 for the correction"}, "notes": ["Charges from +1 to −1 were calculated, in a supercell of 48 atoms whose images lie 11.4 Å apart. There, at one mean-value k-point, away from Γ, VASP relaxed eleven defect structures with PBEsol, and then, with r²SCAN+rVV10, the best at each charge that the defect held. A relaxation stops, often at its first step in the second functional, once it is predicted to gain under 4 meV more in the first or 8 meV in the second, and that gain is counted. One that runs out of steps may have up to 50 meV left. The size correction (after Kumagai and Oba) uses a static permittivity of 6.7 to 9.8 by axis. Of two sites it is on the one that is lowest at a charge of +1, by 0.01 eV in PBEsol. Its other charges were started only there, and on another site its levels may differ.", "Only the nearest neighbours are listed, so longer bonds may be left out.", "The remaining notes are on the crystal's structure and ground state.", "The gap in r²SCAN+rVV10 is typically 20 to 30% too narrow, by our tests."], "caution": "Some of these results are doubtful; see the notes after them.", "values": {"host_band_gap_eV": 1.66, "stable_charges": [1, -1], "further_charges_may_be_stable": true, "transition_levels": [{"charges": "+1/-1", "above_valence_band_eV": 1.62, "below_conduction_band_eV": 0.04}]}, "structure": {"cell": {"a": 3.869, "c": 24.354}, "sites": [["In", "3a", 0, 0, 0], ["In", "3a", 0, 0, 0.1146], ["S", "3a", 0, 0, 0.2853], ["S", "3a", 0, 0, 0.4959]], "relaxed_in": "r²SCAN+rVV10", "starting_structure": "a calculated one from the Open Quantum Materials Database"}, "ground_state": {"method": "r²SCAN+rVV10", "program": "our DFT code", "energy_above_hull_meV_per_atom": 14, "magnetic_order": "none"}, "notes_on_the_results": {"notes": ["VASP then ran HSE06 on three of the defect's structures and on the perfect cell, with the atoms held. Those are the states that were stable in r²SCAN or might become so, and the hybrid hasn't tested any other charge. The valence-band top is the perfect cell's highest level, moved by r²SCAN's step from its k-point to the true top, and the gap of 1.7 eV is HSE06's by our DFT code.", "As the Fermi level rises through the gap, the defect's charge goes from +1 to −1. (+1/−1) lies 1.62 eV above the valence-band top and 0.04 eV below the conduction-band bottom. It takes more than one electron at once, but there the charge 0 lies 0.00 eV higher by a hydrogen-like estimate, so near that a negative U isn't shown.", "Counting from the valence-band top, the study from r²SCAN+rVV10's energies, in the same gap, has (+1/−1) at 1.53 eV.", "At a charge of +1, it has 3 In at 2.67 Å, where S had 3 In at 2.52 Å. At a charge of −1, it has 2 In at 2.48 to 2.92 Å, where S had 3 In at 2.52 Å (of which 1 In is now 3.03 Å away), and lies 0.9 Å off the site.", "The level (+1/−1) lies so near the conduction-band bottom that the charge −1 may not be stable.", "The remaining notes are on the crystal's structure and ground state.", "The crystal lies 14 meV per atom above another structure of this formula, a measured one (COD 1540925) in space group Pnnm."], "on_the_method": {"known_error": "Twenty donors' levels were 0.13 eV from measured ones on average, but the eight deeper than 0.1 eV were 0.3 off and the worst 1.2."}}, "run_times": {"this_property": ["Our DFT code, r²SCAN single point, 2 runs (4 atoms): 6 s (100 k-points) and 9 s (432 k-points) on 4 vCPUs (AMD EPYC).", "Our DFT code, r²SCAN single point with band energies, 2 runs (4 atoms, 100 k-points): 6 s (bands at 3 k-points) and 9 s (bands at 82 k-points) on 4 vCPUs (AMD EPYC).", "Our DFT code, HSE06 single point with band energies (4 atoms, 196 k-points, bands at 1 k-point): 36 s on 16 vCPUs (AMD EPYC).", "Our DFT code, r²SCAN single point with band energies (4 atoms, 256 k-points, bands at 4 k-points): 6 s on 4 vCPUs (AMD EPYC).", "Our DFT code, r²SCAN DFPT Γ-point phonons, permittivity and Born charges with their ground state (4 atoms, 256 k-points, 1,372-point k-mesh for the density and further k-points of its own for the field's response): 35 s on 16 vCPUs (AMD EPYC).", "pydefect, finite-size charge corrections, 12 runs: 2 s each on 4 vCPUs, summing to 24 s.", "Its runs, timed or not, include those on the perfect crystal, and the semilocal search for the defect's structures."]}}